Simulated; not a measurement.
{"formula": "BaYAgSe3", "space_group": "Cmcm", "property": "Raman spectrum", "method": {"name": "harmonic modes at Γ, from force constants by displacements in r²SCAN+rVV10, and Born charges and Raman tensors by perturbation theory in r²SCAN, with Placzek's formula for a powder's areas at 532 nm and 300 K, off resonance", "program": "The DFT code, with our own scripts for the modes, their symmetries and their areas", "known_error": "In our tests on 40 insulators, half of 110 measured Raman lines were met within 1.4%, and nine in ten within 7%; the line of largest area was the one that is measured strongest in 8 of 10 crystals (whose spectra we took from memory), and no efficiency was set against a measured one."}, "notes": ["Strongest means of largest area. Widths aren't calculated, and a narrow line may stand taller.", "Only a few kinds of bond are examined in naming a mode's motion, so it may also stretch others.", "The remaining notes are on the crystal's structure and ground state.", "r²SCAN+rVV10 puts Cu's and Ag's filled d levels too high, so such a compound's gap is typically 0.6 to 1.1 eV too narrow, and can close."], "caution": "Some of these results are doubtful; see the notes after them.", "values": {"lines_allowed_by_symmetry": 15, "strongest_line_cm-1": 180, "strongest_line_percent_of_area": 26, "strongest_line_efficiency_1e-9_per_cm_per_sr": 220, "total_efficiency_1e-9_per_cm_per_sr": 840, "lines": [{"frequency_cm-1": 48, "symmetry": "B1g", "area_percent_of_strongest": null, "kinetic_energy_and_motion": "Ag 53%, Ba 27%, Se 19%"}, {"frequency_cm-1": 54, "symmetry": "Ag", "area_percent_of_strongest": 66, "kinetic_energy_and_motion": "Ag 47%, Ba 27%, Se 26%"}, {"frequency_cm-1": 70, "symmetry": "B3g", "area_percent_of_strongest": 44, "kinetic_energy_and_motion": "Ag 54%, Se 31%"}, {"frequency_cm-1": 72, "symmetry": "B3g", "area_percent_of_strongest": "<1", "kinetic_energy_and_motion": "Ba 79%, Ag 16%"}, {"frequency_cm-1": 77, "symmetry": "B1g", "area_percent_of_strongest": 27, "kinetic_energy_and_motion": "Ba 62%, Ag 27%"}, {"frequency_cm-1": 93, "symmetry": "Ag", "area_percent_of_strongest": 16, "kinetic_energy_and_motion": "Ba 67%, Ag 22%"}, {"frequency_cm-1": 115, "symmetry": "B2g", "area_percent_of_strongest": 26, "kinetic_energy_and_motion": "Se 100%"}, {"frequency_cm-1": 119, "symmetry": "B1g", "area_percent_of_strongest": 15, "kinetic_energy_and_motion": "Se 90%"}, {"frequency_cm-1": 129, "symmetry": "B3g", "area_percent_of_strongest": "<1", "kinetic_energy_and_motion": "Se 93%"}, {"frequency_cm-1": 145, "symmetry": "Ag", "area_percent_of_strongest": 40, "kinetic_energy_and_motion": "Se 97%"}, {"frequency_cm-1": 160, "symmetry": "Ag", "area_percent_of_strongest": 21, "kinetic_energy_and_motion": "Se 73%, Ag 26%; stretches Ag–Se"}, {"frequency_cm-1": 167, "symmetry": "B3g", "area_percent_of_strongest": "<1", "kinetic_energy_and_motion": "Se 96%"}, {"frequency_cm-1": 171, "symmetry": "B1g", "area_percent_of_strongest": "<1", "kinetic_energy_and_motion": "Se 79%, Ag 19%; stretches Ag–Se"}, {"frequency_cm-1": 180, "symmetry": "Ag", "area_percent_of_strongest": 100, "kinetic_energy_and_motion": "Se 95%; stretches Ag–Se"}, {"frequency_cm-1": 181, "symmetry": "B3g", "area_percent_of_strongest": 25, "kinetic_energy_and_motion": "Se 74%, Ag 26%; stretches Ag–Se"}], "optical_modes_by_where_symmetry_allows_them": {"Raman": "5Ag + 4B1g + B2g + 5B3g", "infrared": "6B1u + 6B2u + 4B3u", "neither Raman nor infrared": "2Au"}, "mean_electronic_permittivity": 6.58}, "structure": {"cell": {"a": 4.253, "b": 14.098, "c": 10.678}, "sites": [["Ag", "4c", 0, 0.4682, 0.25], ["Ba", "4c", 0, 0.7503, 0.25], ["Y", "4a", 0, 0, 0], ["Se", "4c", 0, 0.0787, 0.25], ["Se", "8f", 0, 0.3629, 0.0494]], "relaxed_in": "r²SCAN+rVV10", "starting_structure": "a measured one from the Crystallography Open Database"}, "ground_state": {"method": "r²SCAN+rVV10", "program": "dft", "energy_above_hull_meV_per_atom": 0, "magnetic_order": "none"}, "notes_on_the_results": {"notes": ["Its lines under 50 cm⁻¹ aren't counted among the strongest, in the shares or in the efficiencies. They lie close to the laser's own line, and their areas go nearly as the inverse square of an unsure frequency. As calculated, and in percent of the strongest line above 50 cm⁻¹, the area is 152 at 48 cm⁻¹.", "The line at 54 cm⁻¹ is 66% as strong as the strongest, so the calculation's error could make them change places.", "A spectrum might not resolve the strongest and the line at 181.2 cm⁻¹. As one line, they would have an efficiency of 276 × 10⁻⁹ per cm and steradian, but only vibrations that symmetry makes equal count as one line here.", "In the vibration at 180 cm⁻¹, with the largest move of an atom taken as 0.1 Å, the first-order changes of length include +0.03 to +0.11 Å for Ag–Se (2.61 to 2.64 Å long, and changing most at 2.61), +0.03 to +0.04 Å for Y–Se (2.89 to 2.92 Å long) and −0.10 to +0.01 Å for Ba–Se (3.22 to 3.57 Å long, and changing most at 3.57).", "For the three strongest lines above 50 cm⁻¹, the sites with at least 15% of the kinetic energy are: Se2 (73%) and Se1 (22%) in the Ag line at 180 cm⁻¹; Ag (47%), Ba (27%) and Se1 (16%) in the Ag line at 54 cm⁻¹; Ag (54%) and Se2 (31%) in the B3g line at 70 cm⁻¹. An element's sites are numbered in the structure's order.", "With a least direct gap of only 1.92 eV in r²SCAN+rVV10, the Raman strengths are rough, and in our test a gap of 1.2 eV gave ZnO the wrong strongest line. They grow fast as a gap narrows, so any error in the gap shows in them, and a laser of 2.33 eV that is near the real gap, or above it, gives other strengths, by resonance.", "A separate calculation of its harmonic spectrum, by frozen waves, found no imaginary mode at its own wavevectors."]}, "run_times": {"this_property": ["r²SCAN+rVV10 finite-difference Γ-point phonons with their ground state (12 atoms, 81 k-points): 4.4 min on 4 vCPUs (Intel Xeon 6975P-C).", "r²SCAN DFPT permittivity and Born charges with their ground state (12 atoms, 81 k-points, further k-points of its own for the field's response): 58 s on 16 vCPUs (AMD EPYC).", "r²SCAN DFPT Raman tensors and χ⁽²⁾ with their ground state (12 atoms, 108 k-points, 324-point k-mesh for the density and further k-points of its own for the field's response): 5.6 min on 16 vCPUs (AMD EPYC).", "Together these used 2.0 vCPU-hours."]}}